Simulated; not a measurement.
{"material": "AlN with Sr on 12.5% of the cation sites and Zr on 12.5% of the cation sites, stress-free", "series": ["AlN with 6 X on cation sites and 6 Zr on cation sites, in a cell of 48 formula units, stress-free: the element X changes", "AlN with 6 Sr on cation sites and 6 X on cation sites, in a cell of 48 formula units, stress-free: the element X changes", "AlN with n Sr on cation sites and n Zr on cation sites, in a cell of 48 formula units, stress-free: the number n changes"], "method": "Plane-wave PAW DFT in our DFT code, with static nuclei, in a neutral periodic cell of 48 formula units, Al36Sr6Zr6N48. Structures were searched with the learned potential PET-MAD, which also proposed the steps, and relaxed on r²SCAN+rVV10's forces at the k-point (¼, ¼, ¼). Values in r²SCAN, PBEsol and LDA are each relaxed again in that functional, on its own lattice, and HSE06's are single points on the r²SCAN+rVV10 structures. Energies, gaps and charges are taken on four k-points that include Γ, after a search for lower electronic states, which also tries spin in the main method, and in the others if the gap is narrow. A gap is between the last filled and the first empty level there, a defect's included. The smooth cutoff is centred at 570 eV, or 510 eV in HSE06. The cell's size and c/a are free, and it keeps its hexagonal or cubic shape. The cations are in one fixed quasi-random arrangement. Coordinations are Hoppe's effective ones, with their weighted bond lengths. The layered structure is the wurtzite's own cell, relaxed with each column's mean buckling held at zero, so it needn't be a minimum. Rock salt and zinc blende have a quasi-random arrangement of their own. Two cells' levels are lined up by the mean electrostatic potential at their N atoms. There is no vibrational, surface or interface energy.", "known_errors": ["The checks against measurements give mean differences, for r²SCAN+rVV10 unless another method is named. Our marks were set beforehand. A value's is in brackets, and changes between compositions or stresses have to be within 50% of their size, with 80% going the right way.", "The lattice constant a, against AlScN and GaScN films: 0.8% off on 13 values (mark 1%); the changes are 31% off; 9 of 9 go the right way. This met our marks.", "The ratio c/a, against AlScN, AlBN, GaScN and ZnMgO films: 0.9% off on 20 values (mark 1.5%); the changes are 33% off; 12 of 12 go the right way. This met our marks.", "The HSE06 gap, against AlScN, AlBN, AlYN and ZnMgO films: 12% off on 13 values (mark 10%); the changes are 39% off; 7 of 8 go the right way. This missed our marks.", "The dopant's share past which rock salt is lower than wurtzite, against where it first appears in films: 33% off on 4 values (mark 25%). This missed our marks. It's 49% against 35 to 40% in AlScN, 37% against 58% in ZnMgO, and 19% against 30% in AlCrN.", "Other dopants weren't checked, nor the effects of vacancies or strain.", "VASP's r²SCAN+rVV10 differs by 1% on 7 energies (of 339 meV per formula unit on average).", "In undoped crystals, on 33 energies (of 350 meV per formula unit on average), the differences from the RPA are 3% for r²SCAN+rVV10, 5% for r²SCAN, 9% for PBEsol, 6% for LDA and 4% for HSE06.", "A doped cell's stress-free phases are searched twice, the second time harder. So a lower form may remain.", "Another quasi-random arrangement of the dopants changed 36 energies between phases by 5% on average, and 27 meV per formula unit at most."], "energy_over_the_wurtzite_phase_meV_per_formula_unit": {"layered hexagonal (held flat)": {"r²SCAN+rVV10": 208.1, "r²SCAN": 216.6, "PBEsol": 163.6, "LDA": 161.4, "HSE06": 200.4, "methods_agree_on_the_sign": "yes"}, "zinc blende": {"r²SCAN+rVV10": 75.8, "r²SCAN": 76.2, "PBEsol": 70.6, "LDA": 71.8, "HSE06": 80.8, "methods_agree_on_the_sign": "yes"}}, "lowest_of_these": {"r²SCAN+rVV10": "wurtzite", "r²SCAN": "wurtzite", "PBEsol": "wurtzite", "LDA": "wurtzite", "HSE06": "wurtzite"}, "changes": {"from": "AlN, stress-free", "the layered hexagonal (held flat) phase's energy over the wurtzite phase's, in meV per formula unit": {"r²SCAN+rVV10": -9.3, "r²SCAN": -10.8, "PBEsol": -21.1, "LDA": -19.8, "HSE06": -15.5, "methods_agree_on_the_sign": "yes"}, "the zinc blende phase's energy over the wurtzite phase's, in meV per formula unit": {"r²SCAN+rVV10": 27.9, "r²SCAN": 27.9, "PBEsol": 26.1, "LDA": 26.7, "HSE06": 28.5, "methods_agree_on_the_sign": "yes"}, "the wurtzite phase's gap, in eV": {"r²SCAN+rVV10": -3.42, "r²SCAN": -3.39, "PBEsol": -2.9, "LDA": -3.26, "HSE06": -3.38, "methods_agree_on_the_sign": "yes"}, "the wurtzite phase's last filled and first empty levels, in eV": {"HSE06": [1.56, -1.82]}}, "phases": {"wurtzite": {"search": "PET-MAD relaxed 51 starts, of which 51 kept this phase, and r²SCAN+rVV10 refined 2.", "r²SCAN+rVV10": {"a_A": 3.277, "c_A": 5.166, "c_over_a": 1.577, "mean_u": 0.386, "least_and_most_buckling_of_a_column_A": [0.18, 0.79], "volume_per_cation_site_A3": 24.02, "by_element": {"Al": {"coordination": 3.9, "bond_A": 1.91, "bader_charge_e": 2.48}, "Zr": {"coordination": 4.0, "bond_A": 2.076, "bader_charge_e": 2.27}, "Sr": {"coordination": 4.1, "bond_A": 2.397, "bader_charge_e": 1.41}, "N": {"coordination": 3.5, "bond_A": 1.931, "bader_charge_e": -2.32}}}, "r²SCAN": {"a_A": 3.282, "c_A": 5.177}, "PBEsol": {"a_A": 3.281, "c_A": 5.162}, "LDA": {"a_A": 3.256, "c_A": 5.118}, "gap_eV": {"r²SCAN+rVV10": 1.47, "r²SCAN": 1.51, "PBEsol": 1.21, "LDA": 1.16, "HSE06": 2.25}}, "layered hexagonal (held flat)": {"r²SCAN+rVV10": {"a_A": 3.515, "c_A": 4.308, "c_over_a": 1.226, "mean_u": 0.5, "least_and_most_buckling_of_a_column_A": [0.0, 0.0], "volume_per_cation_site_A3": 23.05, "by_element": {"Al": {"coordination": 4.4, "bond_A": 1.97, "bader_charge_e": 2.5}, "Zr": {"coordination": 4.6, "bond_A": 2.114, "bader_charge_e": 2.31}, "Sr": {"coordination": 4.8, "bond_A": 2.408, "bader_charge_e": 1.4}, "N": {"coordination": 4.0, "bond_A": 1.993, "bader_charge_e": -2.34}}}, "r²SCAN": {"a_A": 3.521, "c_A": 4.317}, "PBEsol": {"a_A": 3.524, "c_A": 4.294}, "LDA": {"a_A": 3.496, "c_A": 4.255}, "gap_eV": {"r²SCAN+rVV10": 2.1, "r²SCAN": 2.13, "PBEsol": 1.74, "LDA": 1.7, "HSE06": 2.88}, "last_filled_and_first_empty_levels'_shifts_from_the_wurtzite_phase_eV": {"HSE06": [-0.38, 0.25]}}, "rock salt": {"search": "PET-MAD relaxed 43 starts, of which 16 kept this phase, and r²SCAN+rVV10 refined 2.", "not_found": "In r²SCAN+rVV10 it distorted past our own limit of 0.40 Å rms. It ended 0.47 Å rms from that lattice's sites. That end lies at +334.8 meV per formula unit from the wurtzite phase."}, "zinc blende": {"search": "PET-MAD relaxed 51 starts, of which 51 kept this phase, and r²SCAN+rVV10 refined 2.", "r²SCAN+rVV10": {"a_A": 4.581, "volume_per_cation_site_A3": 24.03, "by_element": {"Al": {"coordination": 3.9, "bond_A": 1.915, "bader_charge_e": 2.48}, "Zr": {"coordination": 3.9, "bond_A": 2.066, "bader_charge_e": 2.24}, "Sr": {"coordination": 4.0, "bond_A": 2.39, "bader_charge_e": 1.4}, "N": {"coordination": 3.5, "bond_A": 1.935, "bader_charge_e": -2.31}}}, "r²SCAN": {"a_A": 4.588}, "PBEsol": {"a_A": 4.584}, "LDA": {"a_A": 4.547}, "gap_eV": {"r²SCAN+rVV10": 1.87, "r²SCAN": 1.9, "PBEsol": 1.54, "LDA": 1.52, "HSE06": 2.58}, "last_filled_and_first_empty_levels'_shifts_from_the_wurtzite_phase_eV": {"HSE06": [-0.37, -0.03]}}}, "r²SCAN+rVV10_structure_of_the_wurtzite_phase": {"cell_A": [[9.83, 0.0, 0.0], [0.0, 11.351, 0.0], [0.0, 0.0, 10.333]], "fractional_positions": {"Al": "0.9973 0.0007 0.9958; 0.1541 0.2582 0.0045; 0.9977 0.1615 0.2485; 0.1566 0.4116 0.2498; 0.9939 0.9997 0.5022; 0.1436 0.2622 0.4970; 0.9883 0.1697 0.7451; 0.1465 0.4153 0.7458; 0.9979 0.4995 0.9936; 0.9994 0.6727 0.2594; 0.1581 0.9281 0.2645; 0.9897 0.5031 0.5078; 0.1486 0.7553 0.5049; 0.9866 0.6644 0.7427; 0.1544 0.9090 0.7447; 0.3253 0.1807 0.2607; 0.5076 0.4106 0.2617; 0.5122 0.2523 0.4894; 0.3250 0.4915 0.0220; 0.5088 0.7358 0.0034; 0.5098 0.9282 0.2692; 0.5173 0.7504 0.4995; 0.5133 0.8959 0.7410; 0.8358 0.2510 0.9888; 0.6738 0.1573 0.2624; 0.6784 0.9952 0.5046; 0.8340 0.2453 0.5046; 0.6728 0.1634 0.7338; 0.8383 0.4160 0.7477; 0.6737 0.5007 0.0020; 0.8359 0.7489 0.9908; 0.8395 0.9244 0.2580; 0.6812 0.5029 0.5078; 0.8374 0.7544 0.5059; 0.6843 0.6684 0.7453; 0.8454 0.9132 0.7464", "Zr": "0.1451 0.7498 0.9998; 0.5073 0.2627 0.0162; 0.3311 0.6730 0.2390; 0.3226 0.4851 0.4812; 0.8437 0.4094 0.2475; 0.6775 0.6744 0.2443", "Sr": "0.3441 0.9937 0.9978; 0.3372 0.0120 0.4972; 0.3163 0.1576 0.7407; 0.5044 0.4079 0.7467; 0.3375 0.6788 0.7542; 0.6705 0.9981 0.9840", "N": "0.9999 0.0037 0.1870; 0.1509 0.2534 0.1911; 0.9939 0.1637 0.4348; 0.1282 0.4184 0.4275; 0.0004 0.0078 0.6877; 0.1205 0.2667 0.6766; 0.9973 0.1674 0.9375; 0.1606 0.4217 0.9436; 0.0109 0.5135 0.1824; 0.1518 0.7638 0.2027; 0.9917 0.6624 0.4415; 0.1324 0.9060 0.4383; 0.9930 0.5032 0.6927; 0.1263 0.7561 0.6841; 0.9820 0.6530 0.9307; 0.1410 0.9116 0.9309; 0.3330 0.0089 0.2413; 0.5096 0.2471 0.2193; 0.3234 0.2294 0.4357; 0.5273 0.4204 0.4446; 0.3337 0.9456 0.7181; 0.5216 0.2207 0.6591; 0.3262 0.2055 0.9677; 0.4987 0.4389 0.9818; 0.3313 0.4821 0.2169; 0.5056 0.7679 0.1906; 0.3320 0.6783 0.4460; 0.5360 0.9019 0.4419; 0.2953 0.4817 0.6664; 0.5434 0.7456 0.6711; 0.3316 0.6569 0.0073; 0.5093 0.8658 0.9144; 0.6726 0.9999 0.2168; 0.8314 0.2366 0.1817; 0.6782 0.1626 0.4419; 0.8342 0.4127 0.4466; 0.6806 0.9955 0.6959; 0.8309 0.2527 0.6881; 0.6723 0.2005 0.9153; 0.8364 0.4162 0.9477; 0.6663 0.4948 0.1924; 0.8512 0.7605 0.1848; 0.6812 0.6621 0.4398; 0.8379 0.9144 0.4444; 0.7022 0.5142 0.6862; 0.8367 0.7532 0.6892; 0.6757 0.6588 0.9532; 0.8653 0.8984 0.9282"}}, "run_times": ["one phase's search with PET-MAD, and its r²SCAN+rVV10 relaxations in our DFT code, 6 runs (96 atoms): 195 to 538 s each on 8 vCPUs (AMD EPYC 9755, Intel Xeon, Intel Xeon 6975P-C).", "one route's r²SCAN+rVV10 relaxations and elastic bands in our DFT code, with starts and steps from PET-MAD (96 atoms): 1,775 s on 8 vCPUs (AMD EPYC 9755).", "r²SCAN+rVV10 single points in our DFT code, with a search for lower electronic states and Bader charges (96 atoms): 794 s on 8 vCPUs (AMD EPYC 9755).", "the phases, bands and saddle relaxed again in r²SCAN, in our DFT code, with steps from PET-MAD (96 atoms): 605 s on 8 vCPUs (AMD EPYC 9755).", "r²SCAN single points in our DFT code, with a search for lower electronic states (96 atoms): 259 s on 8 vCPUs (AMD EPYC 9755).", "the phases, bands and saddle relaxed again in PBEsol, in our DFT code, with steps from PET-MAD (96 atoms): 393 s on 8 vCPUs (AMD EPYC 9755).", "PBEsol single points in our DFT code, with a search for lower electronic states (96 atoms): 58 s on 8 vCPUs (AMD EPYC 9755).", "the phases, bands and saddle relaxed again in LDA, in our DFT code, with steps from PET-MAD (96 atoms): 579 s on 8 vCPUs (AMD EPYC 9755).", "LDA single points in our DFT code, with a search for lower electronic states (96 atoms): 80 s on 8 vCPUs (AMD EPYC 9755).", "HSE06 single points in our DFT code, with a search for lower electronic states (96 atoms): 33 s on one H100."]}